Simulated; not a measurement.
{"formula": "HfTi3N4", "space_group": "Pm-3m", "property": "Bader charges", "method": {"name": "r²SCAN, with Bader's analysis of the density", "program": "our DFT code", "known_error": "In our tests on over 100 crystals, our DFT code's and VASP's mean charges of an element differed by 0.01 e in the median, and by about 0.3 e at most, in perchlorates, where our DFT code's match a calculation with all the electrons."}, "notes": ["A Bader charge is not an oxidation state: in a salt it's usually smaller, and in an alloy it also counts how the atoms share the space.", "Our own script averages the atoms' charges, and gives any maximum of the density on a bond between two like atoms of a non-metal or metalloid to those atoms.", "Electrons between the atoms, as in an electride, count as an atom's unless the density has a maximum there.", "The values leave out spin–orbit coupling."], "caution": "The crystal's structure or ground state is in some doubt; see the notes after the results.", "structure": {"cell": {"a": 4.325}, "sites": [["Hf", "1a", 0, 0, 0], ["Ti", "3c", 0, 0.5, 0.5], ["N", "1b", 0.5, 0.5, 0.5], ["N", "3d", 0.5, 0, 0]], "relaxed_in": "r²SCAN", "starting_structure": "an ordered model of a disordered alloy, made by putting other elements into a structure from the Materials Project or the Crystallography Open Database and relaxing it with the learned potential PET-OMat"}, "values": {"mean_charges_e": {"Hf": 2.18, "Ti": 1.79, "N": -1.89}, "mean_basin_volumes_Å3": {"Hf": 10.0, "Ti": 8.1, "N": 11.7}}, "ground_state": {"method": "r²SCAN", "program": "our DFT code", "energy_above_hull_meV_per_atom": 37, "magnetic_order": "none"}, "notes_on_the_results": {"notes": ["The remaining notes are on the crystal's structure and ground state.", "Another structure of this formula, one from Alexandria in space group Cmmm, lies 6 meV per atom below the crystal."]}, "run_times": {"this_property": ["Our DFT code, r²SCAN single point with Bader charges (8 atoms, 1,024 k-points): 7 s on 4 vCPUs (AMD EPYC)."]}}